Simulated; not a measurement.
{"material": "amorphous Si₇₂Zn₂₈ oxide", "nominal_atomic_percent": {"O": 63.24, "Si": 26.47, "Zn": 10.29}, "how_its_cells_were_made": "The learned potential PET-MAD-S 1.6 cooled 6 melts of about 98 atoms (starting temperature 3900 to 4300 K) at 86 to 96 K/ps, with its pressure corrected to DFT's, to 45% of their starting temperature, and then to 300 K in a few ps. VASP, in r²SCAN+rVV10 without spin, then relaxed each glass's atoms and volume at 0 K. Springs kept the hot anions from pairing. So fast a quench leaves more disorder than a real glass has, and the composition may really crystallise or unmix.", "cell": "Number 5 of 6. One cell's values scatter about the glass's.", "atoms_in_the_cell": {"O": 62, "Si": 26, "Zn": 10}, "structure": {"method": "A learned potential's quench, last relaxed in r²SCAN+rVV10 by our DFT code.", "cubic_cell_side_angstrom": 11.231, "positions_angstrom": {"O": [[10.09, 2.41, 6.78], [3.64, 10.97, 8.59], [5.8, 1.09, 8.13], [1.7, 1.12, 0.53], [10.08, 6.89, 7.48], [9.63, 10.26, 4.95], [3.86, 7.32, 11.2], [0.16, 5.73, 5.45], [7.7, 7.8, 8.39], [0.11, 8.4, 5.85], [7.39, 8.06, 2.8], [8.79, 11.07, 2.51], [6.12, 3.48, 5.26], [8.17, 3.14, 8.39], [9.18, 7.07, 9.99], [3.21, 5.82, 9.1], [10.97, 3.31, 4.41], [1.53, 6.85, 7.39], [1.4, 9.72, 7.96], [7.4, 5.33, 9.66], [2.15, 9.99, 10.51], [1.53, 3.45, 10.67], [10.96, 11.08, 10.37], [6.97, 7.62, 0.02], [0.01, 8.85, 3.46], [1.6, 3.62, 6.18], [10.3, 8.42, 1.1], [9.19, 0.66, 8.56], [7.09, 5.18, 7.01], [1.82, 2.31, 8.36], [3.98, 2.22, 10.87], [4.22, 8.2, 2.34], [8.69, 3.99, 5.3], [5.58, 9.8, 7.18], [1.14, 0.86, 6.18], [1.92, 4.68, 3.79], [2.58, 3.16, 1.74], [4.45, 3.93, 3.38], [0.82, 10.35, 1.51], [3.5, 1.9, 6.25], [10.6, 2.69, 9.34], [5.59, 7.0, 9.1], [2.36, 1.4, 3.86], [9.9, 9.32, 8.63], [7.15, 5.87, 4.41], [0.76, 4.77, 8.61], [6.86, 1.18, 11.07], [3.61, 10.61, 5.22], [7.06, 10.97, 4.49], [6.42, 8.14, 5.34], [5.92, 10.25, 9.74], [4.95, 1.43, 4.21], [6.72, 2.59, 2.7], [9.05, 1.5, 4.5], [1.66, 7.82, 1.59], [5.62, 3.65, 8.56], [8.47, 10.33, 10.56], [6.64, 10.19, 1.12], [9.06, 7.7, 4.73], [1.06, 6.99, 10.04], [3.22, 5.72, 1.85], [3.51, 8.41, 8.87]], "Si": [[5.25, 10.83, 8.36], [3.06, 4.38, 2.7], [9.49, 2.23, 8.26], [7.27, 4.67, 5.47], [9.7, 2.74, 5.24], [0.86, 3.29, 9.22], [5.59, 2.85, 3.76], [10.24, 8.8, 4.74], [2.62, 9.75, 8.95], [0.18, 6.93, 6.54], [3.24, 7.3, 1.48], [1.08, 10.94, 11.19], [7.47, 7.48, 4.3], [0.41, 8.77, 1.93], [1.89, 2.13, 6.75], [2.6, 2.55, 0.25], [1.62, 6.12, 8.84], [3.54, 0.95, 4.83], [6.91, 10.8, 10.87], [8.57, 11.22, 4.13], [9.33, 7.81, 8.56], [7.2, 6.95, 9.85], [0.86, 4.35, 4.95], [7.07, 4.35, 8.44], [9.64, 10.67, 9.49], [4.06, 7.1, 9.63]], "Zn": [[5.22, 2.55, 7.0], [10.76, 7.18, 10.98], [5.89, 8.28, 1.47], [8.47, 9.28, 1.65], [1.58, 0.65, 2.48], [7.2, 0.98, 1.88], [5.63, 10.02, 5.23], [6.14, 7.96, 7.26], [5.59, 2.15, 9.91], [1.93, 10.37, 6.32]]}}, "density": {"method": "The volume that VASP's r²SCAN+rVV10 gave after the learned potential's quench.", "known_error": "It was 4% from the measured density (root mean square) in 45 oxide glasses and dense films.", "g_per_cm3": 2.79}, "thermal_conductivity": {"method": "Calculated by the harmonic theory of Allen and Feldman, in r²SCAN+rVV10 without spin, by our plane-wave PAW DFT code. That relaxed the cell's atoms again at its volume, to 0.003 eV/Å, and found its force constants by perturbation theory, at 500 eV and Γ. They were interpolated to 4×4×4 wavevectors, with the long-ranged forces of the Born charges. A mode's diffusivity sums its couplings to the others by the heat flux, and we gave that sum's delta function a Gaussian's standard deviation of 1.4 meV, which is four spacings of the lower half of the modes. The modes have Bose–Einstein statistics, and the structure is frozen at every temperature. Anharmonicity, the long free paths of sound waves, any electrons' heat and a film's interfaces are left out.", "known_error": "It usually reads low, and it failed its check on films. For about 55 bulk oxide glasses at room temperature, it gave a median 0.8 of the measured value, and 0.65 to 1.1 for eight in ten. About a quarter of those were measured as diffusivities, which we multiplied by our own heat capacities. For 19 oxide and nitride films the median was 0.8 too, but that range was 0.5 to 1.6, and it predicted the changes between one laboratory's films no better than assuming none. In–Zn and In–Ga–Zn oxides read 0.45 to 0.75, and no oxide of Hf or Zr could be checked. Other temperatures are nearly unchecked, and the cold values can be much lower still, as Si₃N₄'s was at 100 K.", "at_300_k_w_per_m_k": 0.778, "along_x_y_and_z_at_300_k_w_per_m_k": [0.825, 0.784, 0.725], "by_temperature_w_per_m_k": {"100 K": 0.416, "150 K": 0.56, "200 K": 0.657, "250 K": 0.727, "300 K": 0.778, "400 K": 0.849, "500 K": 0.893, "600 K": 0.923}}, "dielectric_response": {"method": "Perturbation theory in r²SCAN+rVV10 by our DFT code, on a shifted 2×2×2 mesh, with the ions' part from the harmonic modes at Γ. One soft mode can dominate that part in a cell.", "known_error": "These weren't themselves checked against measurements. In 356 oxide cells both constants were a median 2% above those of a method in VASP, whose static constant erred by about 25% against measured oxides. That one was 1.6 to 1.8 times too high for five of nine films with much La or Zr, and only 0.4 to 0.6 of the four highest measured constants, those of Nb₂O₅, SrTa₂O₆, LaLuO₃ and a bismuth borate.", "electronic_dielectric_constant": 2.39, "static_dielectric_constant": 5.85, "mean_born_charges_e": {"O": -1.67, "Si": 3.22, "Zn": 1.99}}, "run_times": ["r²SCAN+rVV10 relaxation, perturbation theory with a field and Allen–Feldman sums in our DFT code (98 atoms): 302 s on 16 vCPUs (AMD EPYC)."]}